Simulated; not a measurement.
{"formula": "CrV2S4", "space_group": "C2/m", "property": "magnetic moments under pressure", "method": {"name": "r²SCAN, from cells of slightly less and more volume with the shape and atoms relaxed, at 0 K", "program": "dft", "known_error": "In our tests of r²SCAN on three strongly magnetic metals, the net moment's fall with pressure was within 12% of the measured one in two of them, but three times too small in YFe₂, and in 29 crystals whose d ln m/d ln V was 1 or more, another meta-GGA found no magnetic order in half, and typically differed by a factor of two in the rest."}, "notes": ["r²SCAN can give V, Cr or Mn moments that are too large, or that the real metal lacks, and may then make it far too soft. In one test, on ten metals in which a third or more of the atoms were of those elements and had at least 1 μB, three bulk moduli were 24 to 43% below the measured ones, and the rest within 18%.", "The remaining notes are on the crystal's structure and ground state.", "r²SCAN can give a metal moments that are too large, or that the real one lacks, and can choose the wrong order."], "caution": "The crystal's structure or ground state is in some doubt; see the notes after the results.", "values": {"log_moment_slope_with_log_volume": 0.68, "hydrostatic_bulk_modulus_GPa": 83.0}, "structure": {"cell": {"a": 12.551, "b": 3.399, "c": 6.001, "beta": 116.35}, "sites": [["Cr", "2a", 0, 0, 0], ["V", "4i", 0.2615, 0, 0.2997], ["S", "4i", 0.1137, 0, 0.4436], ["S", "4i", 0.3672, 0, 0.0262]], "relaxed_in": "r²SCAN", "starting_structure": "a calculated one from the Materials Project"}, "ground_state": {"method": "r²SCAN", "program": "dft", "energy_above_hull_meV_per_atom": 16, "magnetic_order": "antiferromagnetic"}, "notes_on_the_results": {"notes": ["With 2% less and more volume (steps of 0.02 in ln V), and the shape and atoms relaxed, in the same magnetic order, the pressure changes by +1.73 and −1.59 GPa, which is a bulk modulus of 83.0 GPa. Each 1% of volume changes a by 0.33%, b by 0.37% and c by 0.33%, and the angles too.", "The integral of the spin density's size, which is 1.10 μB per atom, changes by −1.40% when squeezed and by +1.31% when stretched, so d ln m/d ln V is 0.68.", "The remaining notes are on the crystal's structure and ground state.", "In its magnetic order, a distortion strains the crystal by up to 0.5% and shifts atoms by up to 0.02 Å, which is averaged out in the structure that is given.", "The ground state's bands, in r²SCAN, touch or overlap only slightly, and that functional can close a real gap."]}, "run_times": {"this_property": ["r²SCAN relaxation in a fixed cell, 9 runs (14 atoms, 432 k-points, spin-polarised): from 36 s (2 steps) to 91 s (5 steps) on 16 vCPUs, summing to 8.7 min."]}}